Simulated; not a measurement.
{"formula": "K2Ca2NpO6", "space_group": "C2/m", "property": "effective masses", "method": {"name": "r²SCAN without spin–orbit coupling or phonons, as the bare bands' conductivity masses, averaged over each edge's carriers at 300 K", "program": "The DFT code and BoltzTraP2 26.3.1"}, "notes": ["A carrier's mass is the harmonic mean over directions.", "The distance to the next band is the least at one k-point, among the states within 0.1 eV of the edge.", "A density-of-states mass is that of one band with both spins which would hold as many carriers.", "The moments are held in their order, which a real crystal may have lost at 300 K. Another order, even of nearly the same energy, can halve or double a heavy mass.", "Values are capped at 50 mₑ. A heavier mass is only rough, and the interpolation's noise can make it far too light.", "In reality an actinide's 5f bands are much changed by spin–orbit coupling and by correlation, which are left out, so the figures for any edge that is made of them are only a rough guide.", "Coordinates of k are in the reciprocal axes of the conventional cell.", "The remaining notes are on the crystal's structure and ground state.", "A partly filled 5f shell has several states in r²SCAN, and a calculation can end in one that is up to 0.1 eV per atom above the lowest, with another gap and another ranking of the magnetic orders.", "The ground state's moments on neptunium are the spins alone, without the orbital moments that spin–orbit coupling brings. The real moments on neptunium, and their order, may be quite different, or they may vanish.", "r²SCAN puts the filled 5f levels of neptunium too high and the empty ones too low, so the real gap may be much wider than r²SCAN's, as it was by 1.5 to 2 eV in our tests of three dioxides.", "With spin–orbit coupling a gap in r²SCAN is usually too narrow, so it needn't be nearer the real one than the gap without.", "r²SCAN can choose the wrong magnetic order, or give one to a crystal that really has none."], "caution": "Some of these results are doubtful; see the notes after them.", "values": {"electron_mass_mₑ": 24, "electron_masses_by_direction_mₑ": {"along a": 16, "along b": 22, "normal to the ab plane": "over 50"}, "electron_density_of_states_mass_mₑ": 10, "effective_density_of_conduction_states_at_300_K_per_cm3": 7.9e+20, "conduction_bottom_at": "Γ", "distance_to_the_next_conduction_band_of_its_spin_eV": 0.0, "distance_to_the_conduction_bottom_of_the_other_spin_eV": 0.09, "hole_mass_mₑ": "over 50", "hole_masses_by_direction_mₑ": {"along b": "over 50", "at 13° from a": "over 50", "at 13° from the normal to the ab plane": "over 50"}, "hole_density_of_states_mass_mₑ": 31, "effective_density_of_valence_states_at_300_K_per_cm3": 4.4e+21, "valence_top_at": "zone-boundary point k = (0, 1, 0)", "distance_to_the_next_valence_band_of_its_spin_eV": 0.97, "distance_to_the_valence_top_of_the_other_spin_eV": 0.84}, "structure": {"cell": {"a": 5.995, "b": 10.15, "c": 6.559, "beta": 108.5}, "sites": [["K", "4g", 0, 0.1747, 0], ["Ca", "4h", 0, 0.3362, 0.5], ["Np", "2c", 0, 0, 0.5], ["O", "4i", 0.2282, 0, 0.3213], ["O", "8j", 0.2061, 0.1524, 0.6773]], "relaxed_in": "r²SCAN", "starting_structure": "a calculated one from the Alexandria database"}, "ground_state": {"method": "r²SCAN", "program": "dft", "energy_above_hull_meV_per_atom": 20, "magnetic_order": "ferromagnetic", "kind_of_order_is_decided_in_this_method": false}, "notes_on_the_results": {"notes": ["Electrons, whose edge lies at Γ: 15.6 mₑ along a, 21.6 along b and 80 normal to the ab plane, with a harmonic mean of 24.4. Their density-of-states mass, that of one band with both spins which would hold as many carriers as all their valleys do, is 10.0 mₑ. At the edge's own wavevector, the next band of its spin lies 0.09 eV higher. Among the states within 0.1 eV of the edge, that vertical distance falls to zero. The other spin's edge lies about 0.09 eV higher.", "The valence band comes within 0.02 eV of its top at Γ too.", "Holes, whose edge lies at the zone-boundary point k = (0, 1, 0): 1700 mₑ along b, 2600 at 13° from a and 6900 at 13° from the normal to the ab plane, with a harmonic mean of 2700. Their band comes within 0.02 eV of that edge at Γ, where the gap counts as direct. Their density-of-states mass, that of one band with both spins which would hold as many carriers as all their valleys do, is 31.2 mₑ. At the edge's own wavevector, the next band of its spin lies 0.97 eV lower. Among the states within 0.1 eV of the edge, that vertical distance is no smaller. The other spin's edge lies about 0.84 eV lower.", "The gap of these bands, 2.24 eV, is well under HSE06's, 4.33, so their edges may be other states than the real ones, or have other shapes.", "The remaining notes are on the crystal's structure and ground state.", "The magnetic order is undecided, since the lowest states are too close to rank with confidence."], "on_the_method": {"known_error": "We have no test on magnets or on bands as narrow as its electrons' and holes', whose masses depend strongly on the functional, and whose real carriers often hop as small polarons."}}, "run_times": {"this_property": ["r²SCAN single point with band energies, 5 runs (11 atoms, 240 k-points, spin-polarised): from 27 s to 75 s (both of those: bands at 320 k-points) on 16 vCPUs, summing to 3.4 min.", "BoltzTraP2, band interpolation and Boltzmann transport (11 atoms, 9 bands, 123 irreducible k-points): 4 s on 4 vCPUs (AMD EPYC).", "Together these used 55 vCPU-minutes."]}}